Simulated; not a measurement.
{"formula": "Na2MnCrF7", "space_group": "P3_121", "property": "band gap", "method": {"name": "HSE06, without phonons or spin–orbit coupling", "program": "dft", "known_error": "In our tests on 44 magnetic insulators of 3d metals, HSE06 missed the measured gap, mostly an edge of absorption, by 0.7 eV on average, and was usually too wide."}, "notes": ["Excitations within a partly filled d shell can absorb light far below this gap.", "The remaining notes are on the crystal's structure and ground state.", "r²SCAN+U can choose the wrong magnetic order, or give one to a crystal that really has none."], "caution": "The crystal's structure or ground state is in some doubt; see the notes after the results.", "structure": {"cell": {"a": 7.386, "c": 18.14}, "sites": [["Na", "3a", 0.1605, 0, "1/3"], ["Na", "3b", 0.1393, 0, "5/6"], ["Na", "6c", 0.1058, 0.4946, 0.8359], ["Mn", "6c", 0.1647, 0.5063, 0.3266], ["Cr", "3a", 0.6672, 0, "1/3"], ["Cr", "3b", 0.6864, 0, "5/6"], ["F", "6c", 0.0455, 0.6186, 0.9547], ["F", "6c", 0.0484, 0.2351, 0.0299], ["F", "6c", 0.0517, 0.2006, 0.5499], ["F", "6c", 0.0815, 0.7065, 0.5644], ["F", "6c", 0.15, 0.5693, 0.2153], ["F", "6c", 0.1873, 0.5697, 0.6931], ["F", "6c", 0.1973, 0.4221, 0.4324]], "relaxed_in": "r²SCAN+U (U = 1.7 eV on Mn and 1 eV on Cr)", "starting_structure": "a measured one from the Crystallography Open Database"}, "values": {"band_gap_eV": 4.46, "gap_type": "direct", "valence_top_at": "M", "conduction_bottom_at": "M", "least_direct_gap_eV": 4.46, "sizes_of_the_largest_moments_within_atomic_spheres_μB": {"Mn": 4.22, "Cr": 2.44}}, "ground_state": {"method": "r²SCAN+U", "program": "dft", "energy_above_hull_meV_per_atom": 19, "band_gap_eV": 3.11, "magnetic_order": "ferrimagnetic", "kind_of_order_is_decided_in_this_method": false}, "notes_on_the_results": {"notes": ["Both edges belong to the majority spin.", "The valence bands are as high at L, to within 0.01 eV.", "The remaining notes are on the crystal's structure and ground state.", "The magnetic order is undecided, since the lowest states are too close to rank with confidence.", "In rougher runs, whose k-points may differ, another magnetic order lies only 1.3 meV per Mn or Cr atom above the one that is given, and has a gap in r²SCAN+U that is about 0.4 eV narrower."]}, "run_times": {"this_property": ["HSE06 single point with band energies (66 atoms, 9 k-points, bands at 3 k-points, spin-polarised): 4.6 min on 32 vCPUs (Intel Xeon)."]}}